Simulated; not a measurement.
{"formula": "Nb3WSe2S6", "space_group": "Imm2", "property": "magnetic moments under pressure", "method": {"name": "r²SCAN+rVV10, from cells of slightly less and more volume with the shape and atoms relaxed, at 0 K", "program": "dft", "known_error": "In our tests of r²SCAN on three strongly magnetic metals, the net moment's fall with pressure was within 12% of the measured one in two of them, but three times too small in YFe₂, and in 29 crystals whose d ln m/d ln V was 1 or more, another meta-GGA found no magnetic order in half, and typically differed by a factor of two in the rest."}, "notes": ["Its molecules, chains or layers are only weakly bound to one another, so the modulus, and any slope per GPa, is rough.", "The values leave out spin–orbit coupling.", "The remaining notes are on the crystal's structure and ground state.", "r²SCAN+rVV10 can give a metal moments that are too large, or that the real one lacks, and can choose the wrong order."], "caution": "The crystal's structure or ground state is in some doubt; see the notes after the results.", "structure": {"cell": {"a": 3.333, "b": 24.725, "c": 5.774}, "sites": [["Nb", "2a", 0, 0, 0], ["Nb", "4d", 0, 0.2498, -0.0036], ["W", "2b", 0, 0.5, 0.9914], ["Se", "4d", 0, 0.1798, 0.3302], ["S", "4d", 0, 0.0609, 0.656], ["S", "4d", 0, 0.3122, 0.3293], ["S", "4d", 0, 0.4378, 0.6675]], "relaxed_in": "r²SCAN+rVV10", "starting_structure": "a calculated one, made by putting other elements into a structure from the Materials Project or the Crystallography Open Database and relaxing it with the learned potential PET-OMat"}, "values": {"log_moment_slope_with_log_volume": 0.6, "hydrostatic_bulk_modulus_GPa": 36.4}, "ground_state": {"method": "r²SCAN+rVV10", "program": "dft", "energy_above_hull_meV_per_atom": 29, "magnetic_order": "ferromagnetic", "kind_of_order_is_decided_in_this_method": false}, "notes_on_the_results": {"notes": ["With 2% less and more volume (steps of 0.02 in ln V), and the shape and atoms relaxed, in the same magnetic order, the pressure changes by +0.81 and −0.65 GPa, which is a bulk modulus of 36.4 GPa. Each 1% of volume changes a by 0.11%, b by 0.78% and c by 0.10%.", "The integral of the spin density's size, which is 0.17 μB per atom, changes by −1.43% when squeezed and by +0.97% when stretched, so d ln m/d ln V is 0.60. The net moment changes by −0.023 and +0.014 μB per formula unit.", "The remaining notes are on the crystal's structure and ground state.", "The magnetic order is undecided, since the lowest states are too close to rank with confidence."]}, "run_times": {"this_property": ["r²SCAN+rVV10 relaxation in a fixed cell, 6 runs (12 atoms, 405 k-points, spin-polarised): from 52 s (1 step) to 2.1 min (4 steps) on 16 vCPUs (Intel Xeon), summing to 9.8 min."]}}